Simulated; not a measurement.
{"formula": "SnGe3Te4", "space_group": "R3m", "property": "surface energy and work function", "of": {"face": "(1 0 -1 1)", "terminations": ["2 Ge, with 2 Te at 0.21 Å beneath it as cut", "2 Te, with Sn at 0.13 Å beneath it as cut"]}, "method": {"name": "r²SCAN+rVV10 on a slab", "program": "dft", "known_error": "In our r²SCAN tests, work functions were 0.2 eV too low on average and up to 0.7 (37 faces of 16 crystals), and five elements' mean surface energies within 21% of measurement; compounds' are untested."}, "notes": ["The surface stress is rough: in our test on one face of a metal, it went from 0.8 to 1.9 N/m with the mesh and the thickness.", "The slab's two sides differ, so its energy and stress are their means, and any pair of numbers is in the order of the terminations.", "The slab is bare and stoichiometric. A learned potential (PET-OMat) chose its cut and starting positions, from which r²SCAN+rVV10 relaxed it, with its middle held. A reconstruction may have been missed, and no other thickness was tried.", "The values leave out spin–orbit coupling.", "The remaining notes are on the crystal's structure and ground state.", "The ground state's two gaps alone don't show whether spin–orbit coupling has inverted the bands."], "caution": "Some of these results are doubtful; see the notes after them.", "structure": {"cell": {"a": 8.494, "c": 11.069}, "sites": [["Sn", "3a", 0, 0, 0], ["Ge", "9b", 0.1666, 0.8334, 0.315], ["Te", "3a", 0, 0, 0.5189], ["Te", "9b", 0.1694, 0.8306, 0.8517]], "relaxed_in": "r²SCAN+rVV10", "starting_structure": "an ordered model of a disordered alloy, made by putting other elements into a structure from the Materials Project or the Crystallography Open Database and relaxing it with the learned potential PET-OMat", "slab": {"atoms": 24, "thickness_A": 18.4, "surface_cell": {"a": 6.14, "b": 6.14, "gamma": 92.4}}}, "values": {"mean_surface_energy_J_per_m2": 0.37, "work_function_eV": null, "mean_tensile_surface_stress_averaged_over_directions_N_per_m": 0.1, "outer_atoms_move_out_from_slab_middle_A": [{"Ge": -0.36}, {"Te": -0.21}]}, "ground_state": {"method": "r²SCAN+rVV10", "program": "dft", "energy_above_hull_meV_per_atom": 38, "magnetic_order": "none"}, "notes_on_the_results": {"notes": ["The crystal has next to no gap, but the slab has one of 0.43 eV, and its Fermi level is taken at the middle of that. So its levels are unreliable, and aren't given as values.", "The atoms of so soft a crystal can stay where the learned potential left them, with forces under the limit, so the outer atoms' moves are unsure.", "The cut breaks 5.3 Ge–Te (2.83 Å) and 2.7 Sn–Te (3.16 Å) bonds per nm², besides 2.7 Ge–Te (3.33 Å) contacts, for the two new faces together.", "Another cut of this face gives 0.36 J/m², as the mean of its two sides.", "The remaining notes are on the crystal's structure and ground state.", "In r²SCAN+rVV10, a gap as narrow as this crystal's is often half the real one, or less."]}, "run_times": {"this_property": ["The learned potential PET-OMat, first guess at the structure, which DFT may not use (8 atoms): 8 s on 4 vCPUs (Intel Xeon).", "The learned potential PET-OMat, screening and relaxations of candidate slabs, 3 runs (at most 128 atoms): from 41 s (1 face) to 3.1 min (12 faces) on 16 vCPUs, summing to 4.6 min.", "r²SCAN+rVV10 relaxation in a fixed cell, 6 runs (cell with vacuum): from 53 s (24 atoms, 30 k-points, 5 steps) to 2.0 min (24 atoms, 30 k-points, 6 steps) on 16 vCPUs (AMD EPYC), summing to 8.4 min.", "r²SCAN+rVV10 single point, 10 runs: from 26 s (8 atoms, 891 k-points) to 1.7 min (48 atoms, 35 k-points, cell with vacuum) on 16 vCPUs (AMD EPYC), summing to 11 min.", "r²SCAN+rVV10 single point with band energies, 6 runs (cell with vacuum): from 63 s (24 atoms, 81 k-points, bands at 13 k-points) to 2.1 min (24 atoms, 63 k-points, bands at 20 k-points) on 16 vCPUs (AMD EPYC), summing to 9.5 min.", "Together these used 8.9 vCPU-hours.", "These runs were for 6 cuts of its faces together."]}}